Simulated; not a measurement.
{"defect": "Ga in place of Si", "place": "3.5 Å into the amorphous SiO₂ from interface 1, the Ga face, (0001), of GaN under SiO₂", "stack": "SiO₂ on the polar faces of GaN", "series": ["Ga on the Si site of amorphous SiO₂ in a stack of SiO₂ on the polar faces of GaN, by its depth at interface 1, the Ga face, (0001), of GaN under SiO₂"], "model": "The clean cell has 266 atoms and is 11.5 × 11.5 Å in the plane. It repeats 12 Å of GaN and 13 Å of amorphous SiO₂, with no vacuum. In the plane the GaN has r²SCAN's lattice constant (a = 3.184 Å). The film is one small, fully bonded network of about 2.3 g/cm³, which stands in for the glass. Interface 1 has 12 Ga–O bonds to the film. Interface 2 has seven N–Si and four N–Ga bonds to the film, with four Ga atoms in the film beside it. Both faces' bonding was chosen by counting electrons, to fill every bond and to offset the crystal's polarisation. The cell has one threefold Ga atom and three threefold O atoms. The cell is one of 48 networks that were annealed by switching bonds under a model of springs, with six H atoms on chosen sorts of site. The learned potential PET-MAD relaxed the lowest, and r²SCAN chose among eight for a low energy, a clean gap, a small field in the channel and a usual density. The cell was aged until 47 anneals and pushes with PET-MAD proposed nothing that r²SCAN put 0.01 eV lower. r²SCAN then relaxed its atoms and its period. A real interface has many local structures, and this is only one.", "method": "Plane-wave PAW DFT in our DFT code, with waves that fade out about a cutoff of 510 eV and end at 561, the one k-point (¼, ¼, ¼) and 0.01 eV of Gaussian smearing. The meta-GGA r²SCAN and the screened hybrid HSE06 each relaxed all the atoms, at a fixed lattice. The learned potential PET-MAD, which knows no charge, relaxed 48 starts near this site and proposed 15 forms. Rough neutral single points, and then the relaxed states' orbitals, suggested which charges could be stable with the Fermi level between about -1.1 and 4.8 eV on HSE06's scale below. No charge past ±4 was tried, nor past ±2 in a cell that differs from the clean one only by an O atom or an added H. r²SCAN relaxed the likeliest forms, and some that were built by rule, with the charge +3, +2, +1, 0 or −1. In each charge that it held, it also relaxed any new form among the lowest two that another learned potential found from those forms and 32 or more distortions. That search had two rounds, whose starts and forms are counted together, repeats included. The second had more and other distortions, and handed up to twice as many forms to r²SCAN. HSE06 relaxed the lowest of them and further starts, with the charge +1, 0 or −1. Each charge's lowest state was then solved again, in every functional, with a free spin and a search for lower electronic states. A charge counts only if it stays at the defect. Its periodic images are removed by this study's own solution of Komsa and Pasquarello's model, with a Gaussian charge and a fitted dipole between layers of calculated permittivity, lined up at the far atoms. As a check, HSE06 relaxed each state again in a cell of twice the area, without that search. A layer's band edges are calculated apart, in the same functional on a k-mesh, and lined up by the potential at its inner atoms. They are the bulk material's, and lack a thin layer's confinement, though a monolayer's are those of the lone sheet. A crystal's have r²SCAN's shift from spin–orbit coupling, which nothing else has, and a glass's lie in the tails of its bands. No energy has vibrations or temperature.", "known_errors": "Against 10 measured levels of dangling bonds at Si and SiC under SiO₂, HSE06 was 0.58 eV off on average (28% of the gap). That failed our check, as it did no better between like cases than predicting no change. On Si its +1/0 levels were on average 0.31 eV too low (28%), and its 0/−1 levels 0.13 eV too high (12%). On SiC those of a C adatom over a second-layer C, which may not be the measured centre, were 2.01 eV too high (62%). On the hollow site, which was tried afterwards, its +1/0 level was 0.43 eV too low (13%), and its 0/−1 level 0.92 eV too high (28%). Against 46 measured levels of main-group defects in bulk crystals, placed in the middle of such stacks' channels, HSE06 gave a value for 43, and was 0.13 eV off on average (7% of the gap). That missed our marks, but beat predicting no change between like cases. Against 24 measured levels of transition metals placed likewise, HSE06 was 0.18 eV off on average (13% of the gap). That passed our check. Against 9 measured levels in insulators, which are less surely assigned, HSE06 gave a value for 7, and was 0.54 eV off on average (8% of the insulator's calculated gap), mostly too low. That missed our marks, but beat predicting no change between like cases. Against 36 measured valence offsets at insulators, HSE06 was 0.73 eV off on average (36% of their size), mostly too low. That missed our marks, but beat predicting no change between like cases. HSE06's isotropic hyperfine couplings were a median of 22% from 9 measured ones. That missed our marks, but beat predicting no change between like cases. This stack's HSE06 barrier for holes from GaN into amorphous SiO₂, at its (0001) face, is 1.16 eV (53%) under the median of 4 laboratories' measurements, which span 1.4 eV. This stack's HSE06 barrier for holes from GaN into amorphous SiO₂, at its (000-1) face, is 1.60 eV (60%) under the median of 2 laboratories' measurements, which span 1.1 eV. This stack's HSE06 barrier for electrons from GaN into amorphous SiO₂, at its (0001) face, is 0.31 eV (11%) over one laboratory's measurement. This stack's HSE06 barrier for electrons from GaN into amorphous SiO₂, at its (000-1) face, is 1.10 eV (52%) over one laboratory's measurement. A 4×4 k-mesh moved r²SCAN's formation energies of seven defects by up to 0.03 eV (about 1%) in a stack on Si that is 12 Å wide, and a Si vacancy's by 0.18 eV (about 5%) in one of 11 Å. The search for forms had one round unless the method says two, and it can miss a lower one, above all in a glass. After one round, a harder search put some charge over 0.1 eV lower in r²SCAN in 18 of 70 random defects, by 0.55 eV on average (19% of those formation energies) and up to 1.3. After two, a third round did so in 8 of 50 others, by 0.47 eV on average (23% of those formation energies) and up to 1.0. A state with fewer than two unpaired electrons had our DFT code's light search for lower electronic states, and its standard one lowered none of 180 such states. In 139 defects, VASP's r²SCAN levels on the same structures differed by 0.02 eV on average (0.8% of the first layer's HSE06 gap).", "notes": ["The defect may have further levels in its own layer's wider gap, since a charge whose orbital lies in the bands of GaN can't be kept on it here."], "conventions": "Edges, levels and orbitals count from each functional's own valence edge of GaN, where that layer comes nearest to the defect. A formation energy has the Fermi level there, and exchanges atoms with α-Ga and Si. A solid element has its r²SCAN structure, a dense k-mesh, and no spin unless it's Cr, Mn, Fe, Co or Ni. A hybrid's energy for a metal is a doubtful zero, as the program often warned there of an unstable state, and its search lowered Co and Ni by 0.1 to 0.3 eV an atom. Atoms keep their numbers in the clean stack. The near atoms' places count from the defect's centre, with z across the layers. Each is at its periodic image nearest that, so a bond may cross the cell's edge. An IAO charge is an atom's charge in our DFT code's intrinsic atomic orbitals. A distortion includes any shift of whole layers against each other, which so small a cell can exaggerate.", "the_site_in_the_clean_stack_in_HSE06": {"atoms": [{"atom": "Si181", "bonds_angstrom": ["O 1.615", "O 1.622", "O 1.622", "O 1.624"], "bond_angles_degrees": [106.5, 108.1, 109.2, 110.5, 110.6, 111.9], "iao_charge": 1.84}]}, "band_edges_eV": {"HSE06": {"GaN": {"valence": 0.0, "conduction": 3.21}, "amorphous SiO₂": {"valence": -1.05, "conduction": 6.42}}, "HISS": {"GaN": {"valence": 0.0, "conduction": 4.06}, "amorphous SiO₂": {"valence": -1.33, "conduction": 7.22}}, "TASK": {"GaN": {"valence": 0.0, "conduction": 3.11}, "amorphous SiO₂": {"valence": -0.93, "conduction": 7.57}}, "r²SCAN": {"GaN": {"valence": 0.0, "conduction": 2.36}, "amorphous SiO₂": {"valence": -0.77, "conduction": 5.6}}, "G₀W₀ from HSE06, in the bulk crystal, on HSE06's scale, with no like correction to the defect's levels": {"known_error": "G₀W₀'s edges aren't shown to be better than the hybrids'. It has no vertex terms or vibrations, its gap of Si is 1.41 eV, or 26% over the 1.12 measured at room temperature, and a start from r²SCAN made seven crystals' gaps 6 to 15% narrower.", "GaN": {"valence": -0.8, "conduction": 3.11}}}, "lowest held charges as the Fermi level rises through the gap of GaN": {"HSE06": ["0", "−1"], "HISS": ["0", "−1"], "TASK": ["−1"], "r²SCAN": ["0", "−1"]}, "charge_transition_levels": [{"charges": "0/−1", "eV": {"HSE06": 0.53, "HISS": 0.9, "TASK": -0.06, "r²SCAN": 0.14}, "against GaN": {"in the gap": ["HSE06", "HISS", "r²SCAN"], "under the valence edge": ["TASK"]}, "in_HSE06": {"both_charges_can_be_the_lowest": true, "mass_weighted_distortion_angstrom_root_u": 3.2, "from the edges of GaN, eV": {"over_valence": 0.53, "under_conduction": 2.68}, "from the edges of amorphous SiO₂, eV": {"over_valence": 1.59, "under_conduction": 5.89}, "at the fixed atoms of charge 0": {"vertical_level_eV": 2.04, "relaxation_energy_eV": 1.51}, "eV in a cell of twice the area": 0.53}}], "charge_states": [{"charge": "0", "formation_energy_eV": {"HSE06": 5.96, "HISS": 6.26, "r²SCAN": 5.73}, "in_HSE06": {"net_spin_moment_mu_B": 1, "atoms": [{"atom": "Ga267", "bonds_angstrom": {"O264": 1.776, "O245": 1.787, "O263": 1.816, "O265": 1.979}, "bond_angles_degrees": [101.5, 104.4, 105.3, 111.8, 115.2, 116.4], "iao_charge": 1.23}, {"atom": "O265", "bonds_angstrom": {"Si204": 1.674, "Ga267": 1.979}, "bond_angles_degrees": [131.2], "iao_charge": -0.47, "iao_charge_in_the_clean_stack": -0.91}], "new_bonds_angstrom": {"O245–Ga267": 1.79, "O263–Ga267": 1.82, "O264–Ga267": 1.78, "O265–Ga267": 1.98}, "largest_move_of_a_host_atom_angstrom": {"within 5 Å": 0.38, "beyond": 0.12}, "hirshfeld_spins": {"O265": 0.73, "O261": 0.16}, "hyperfine_couplings_MHz": [{"atom": "O265", "isotope": "O-17", "isotropic": -51.5, "principal_values": [-297.1, 70.7, 72.0]}, {"atom": "O261", "isotope": "O-17", "isotropic": -57.5, "principal_values": [-114.8, -29.1, -28.6]}, {"atom": "Ga267", "isotope": "Ga-69", "isotropic": -53.0, "principal_values": [-55.5, -55.0, -48.7]}, {"atom": "Si204", "isotope": "Si-29", "isotropic": 32.7, "principal_values": [30.8, 33.2, 34.0]}], "localised_orbitals": [{"eV": 1.24, "spin": "down", "filling": 0.0, "share_on_the_near_atoms": 0.91, "largest_shares": {"O265": 0.69, "O261": 0.15}}], "included_correction_for_periodic_images_eV": 0.0, "near_atoms_angstrom": {"Ga267": [0.0, 0.0, 0.0], "O264": [-0.45, -0.48, 1.65], "O245": [0.56, 1.68, -0.21], "O263": [-1.18, -0.48, -1.3], "O265": [1.57, -1.11, -0.46], "Si178": [-2.29, -1.64, -1.07], "O261": [1.74, -0.01, -2.48], "Si191": [-0.01, 2.83, -1.14], "Si190": [-0.18, 0.12, 3.1], "Si204": [2.76, -0.9, -1.62], "O223": [-3.05, -1.46, 0.34], "O231": [1.37, 0.6, 3.18], "O219": [-1.5, -3.05, -0.99], "O151": [-0.07, 2.4, -2.74], "O266": [-1.49, 3.27, -0.64], "O234": [-1.04, 1.48, 3.37], "O211": [3.48, -0.15, 1.69]}}, "change of HSE06's formation energy in a cell of twice the area, eV": 0.01, "higher_forms_without_the_electronic_search": {"HSE06": [{"eV_higher": 0.3, "net_spin_moment_mu_B": 1, "new_bonds_angstrom": {"O245–Ga267": 1.78, "O263–Ga267": 1.98, "O264–Ga267": 1.78, "O265–Ga267": 1.79}}]}}, {"charge": "−1", "formation_energy_eV": {"HSE06": 6.49, "HISS": 7.16, "r²SCAN": 5.87}, "in_HSE06": {"net_spin_moment_mu_B": 0, "atoms": [{"atom": "Ga267", "bonds_angstrom": {"O265": 1.817, "O264": 1.817, "O245": 1.822, "O263": 1.865}, "bond_angles_degrees": [106.7, 108.3, 109.0, 109.6, 110.5, 112.6], "iao_charge": 1.21}], "new_bonds_angstrom": {"O245–Ga267": 1.82, "O263–Ga267": 1.86, "O264–Ga267": 1.82, "O265–Ga267": 1.82}, "largest_move_of_a_host_atom_angstrom": {"within 5 Å": 0.41, "beyond": 0.11}, "included_correction_for_periodic_images_eV": 0.17, "near_atoms_angstrom": {"Ga267": [0.16, -0.14, -0.06], "O245": [0.52, 1.64, -0.21], "O264": [-0.52, -0.45, 1.6], "O263": [-1.14, -0.53, -1.35], "O265": [1.67, -1.12, -0.28], "Si178": [-2.27, -1.64, -1.08], "Si191": [-0.02, 2.79, -1.13], "O261": [1.68, 0.06, -2.53], "Si190": [-0.18, 0.1, 3.04], "Si204": [2.59, -0.86, -1.56], "O223": [-3.03, -1.45, 0.34], "O231": [1.38, 0.53, 3.13], "O219": [-1.52, -3.08, -0.98], "O266": [-1.51, 3.26, -0.65], "O151": [-0.1, 2.41, -2.75], "O234": [-1.0, 1.48, 3.37], "O211": [3.57, -0.16, 1.71]}}, "change of HSE06's formation energy in a cell of twice the area, eV": 0.01, "higher_forms_without_the_electronic_search": {"r²SCAN": [{"eV_higher": 0.24, "net_spin_moment_mu_B": 0, "new_bonds_angstrom": {"Ga144–O263": 1.95, "O245–Ga267": 1.77, "O264–Ga267": 1.78, "O265–Ga267": 1.76}}]}}], "to_add_to_HSE06's_formation_energies_eV": {"with Si from amorphous SiO₂ that is in equilibrium with the element O": -8.58}, "charges_tried_and_not_held": {"HSE06": {"+1": "the charge or a change of bonds went elsewhere in the stack"}, "r²SCAN": {"+3": "a hole lay in the stack's own filled states, wholly or in part", "+2": "the charge or a change of bonds went elsewhere in the stack", "+1": "the charge or a change of bonds went elsewhere in the stack"}}, "agreement_of_the_functionals": {"formation_energies_of_one_sign": "2 of 2"}, "run_times": ["r²SCAN relaxation in our DFT code, 12 runs (266 atoms): 59 to 1,309 s each on 16 vCPUs (AMD EPYC, AMD EPYC 9755, Intel Xeon, Intel Xeon 6975P-C).", "search of the defect's forms with the learned potential PET-MAD, 2 runs (266 atoms): 171 to 362 s each on 16 vCPUs (AMD EPYC).", "r²SCAN single point with a search for lower states in our DFT code (266 atoms): 203 s on 16 vCPUs (AMD EPYC).", "r²SCAN rough single points on the proposed forms in our DFT code, 4 runs (266 atoms): 164 to 304 s each on 16 vCPUs (Intel Xeon, Intel Xeon 6975P-C, Intel Xeon Platinum 8488C).", "relaxations with a learned potential, and not DFT, 4 runs (266 atoms): 7 to 12 s each on one shared H100.", "r²SCAN single point with a search for lower states in our DFT code, 2 runs (266 atoms): 14 to 27 s each on one H100.", "r²SCAN relaxation in our DFT code, 8 runs (266 atoms): 13 to 34 s each on one H100.", "HSE06 relaxation in our DFT code (266 atoms): 371 s on 16 vCPUs (AMD EPYC).", "HSE06 single point with a search for lower states in our DFT code (266 atoms): 41 s on one H200.", "HSE06 relaxation in our DFT code, 8 runs (266 to 532 atoms): 21 to 121 s each on one H100.", "HSE06 single point with a search for lower states in our DFT code, 4 runs (266 atoms): 39 to 166 s each on one H100.", "HISS single point with a search for lower states in our DFT code, 2 runs (266 atoms): 68 to 73 s each on one H100.", "HISS single point with a search for lower states in our DFT code (266 atoms): 93 s on one H200.", "TASK single point with a search for lower states in our DFT code, 2 runs (266 atoms): 13 to 17 s each on one H100.", "TASK single point with a search for lower states in our DFT code (266 atoms): 142 s on 16 vCPUs (AMD EPYC).", "HSE06 relaxation in our DFT code (532 atoms): 36 s on one H200."]}